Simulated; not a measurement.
{"formula": "Na2Co5Mo4O16Cl4", "space_group": "P-1", "property": "refractive index and optical absorption", "method": {"name": "r²SCAN+U by independent particles, moved to HSE06's gap, without excitons, local fields, phonons or spin–orbit coupling", "program": "dft", "known_error": "We have no test on magnets, and in our tests on 54 other crystals with direct gaps over 1.2 eV, it missed the refractive index measured below the gap by 3% on average."}, "notes": ["In a magnet one shift for all transitions is crude, and those within an ion's own shell, which colour many such crystals, are missing.", "The onsets share the error of HSE06's gap. In our tests on 44 magnetic insulators of 3d metals, HSE06 missed the measured gap, mostly an edge of absorption, by 0.7 eV on average, and was usually too wide.", "The remaining notes are on the crystal's structure and ground state.", "The crystal's structure is within 0.1 Å of space group C2/m.", "In our tests on oxides, the gap in r²SCAN with a U missed measured ones by 0.5 eV on average, and was about as often too wide as too narrow.", "r²SCAN+U can choose the wrong magnetic order, or give one to a crystal that really has none.", "With a U, an order of the d orbitals can distort a crystal far more than it really does."], "caution": "The crystal's structure or ground state is in some doubt; see the notes after the results.", "structure": {"cell": {"a": 6.95, "b": 6.95, "c": 10.644, "alpha": 75.02, "beta": 75.2, "gamma": 79.4}, "sites": [["Na", "2i", 0.3269, 0.3288, 0.0097], ["Co", "1a", 0, 0, 0], ["Co", "2i", 0.0863, 0.4432, 0.6341], ["Co", "2i", 0.4435, 0.0855, 0.6343], ["Mo", "2i", 0.0397, 0.0408, 0.3085], ["Mo", "2i", 0.4462, 0.447, 0.3459], ["O", "2i", 0.057, 0.7361, 0.638], ["O", "2i", 0.0963, 0.0997, 0.1324], ["O", "2i", 0.1393, 0.1389, 0.6301], ["O", "2i", 0.1885, 0.5154, 0.4167], ["O", "2i", 0.264, 0.9438, 0.361], ["O", "2i", 0.3945, 0.3939, 0.6285], ["O", "2i", 0.4745, 0.476, 0.177], ["O", "2i", 0.4849, 0.8112, 0.5832], ["Cl", "2i", 0.029, 0.6398, 0.1246], ["Cl", "2i", 0.3602, 0.9687, 0.8755]], "relaxed_in": "r²SCAN+U (U = 2.3 eV on Co and 2.7 eV on Mo)", "starting_structure": "a calculated one from the Materials Project"}, "values": {"refractive_index_at_long_wavelengths": 1.99, "electronic_permittivity": 3.97, "refractive_index_at_589_nm": 2.05, "birefringence_at_long_wavelengths": 0.006, "birefringence_at_589_nm": 0.004, "abbe_number": 21, "onset_of_direct_absorption_at_1_per_μm_eV": 3.72, "onset_above_band_gap_eV": 0.2, "onset_of_direct_absorption_at_10_per_μm_eV": 4.28, "direct_absorption_at_589_nm_per_μm": 0, "efficiency_of_an_ideal_solar_cell_0.5_μm_thick_by_direct_absorption_percent": 0.6}, "ground_state": {"method": "r²SCAN+U", "program": "dft", "energy_above_hull_meV_per_atom": 1, "magnetic_order": "ferrimagnetic", "kind_of_order_is_decided_in_this_method": false}, "notes_on_the_results": {"notes": ["Every transition is moved up by 0.72 eV, which makes the least direct gap 3.53 eV, as in HSE06. That is also its band gap, to within 0.02 eV.", "The transition across r²SCAN+U's least direct gap, at Γ, is weak: its Kane energy 2|p|²/m is 0.09 eV, as a mean over polarisations. That is summed over the 2 transitions within about 0.03 eV of the lowest. The first transition at that point whose mean Kane energy is 1 eV or more lies 1.93 eV higher.", "Some polarisation reaches 1 per μm at 3.59 eV, and at 4.02 eV all of them do, a spread of 0.43 eV. The first polarisation lies at 40° from a and the last nearly perpendicular to the ab plane, 75° apart.", "Up to 11 eV, the mean ε₂, smoothed by 0.1 eV, has peaks of 4.3 at 6.7 eV and 3.7 at 8.7 eV.", "The remaining notes are on the crystal's structure and ground state.", "The crystal's relaxation began in space group C2/m with 31 atoms in the primitive cell, and didn't keep that symmetry.", "The magnetic order is undecided, since the lowest states are too close to rank with confidence.", "The gap depends on the order: in r²SCAN+U and on the same k-points, another state, with opposed spins and no net moment, has a gap that is 0.20 eV wider."]}, "run_times": {"this_property": ["HSE06 single point with band energies (31 atoms, 18 k-points, bands at 6 k-points, spin-polarised): 3.4 min on 16 vCPUs (AMD EPYC).", "r²SCAN+U single point with independent-particle optics (31 atoms, 96 k-points, 24-point k-mesh for the optics, 290 bands, k·p interpolation between the k-points, spin-polarised): 2.5 min on 16 vCPUs (AMD EPYC).", "r²SCAN+U single point with independent-particle optics (31 atoms, 96 k-points, 1 k-point for the optics, 96 empty bands, spin-polarised): 7.3 min on 16 vCPUs (AMD EPYC).", "Together these used 3.5 vCPU-hours."]}}